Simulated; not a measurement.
{"formula": "Ru2TaAl", "space_group": "Fm-3m", "property": "band gap", "method": {"name": "HSE06, without phonons or spin–orbit coupling, but for the values that name the coupling", "program": "dft"}, "notes": ["The change that spin–orbit coupling makes to the gap is from HSE06 made self-consistent with it."], "caution": "The crystal's structure or ground state is in some doubt; see the notes after the results.", "structure": {"cell": {"a": 6.147}, "sites": [["Ru", "8c", 0.25, 0.25, 0.25], ["Ta", "4a", 0, 0, 0], ["Al", "4b", 0.5, 0.5, 0.5]], "relaxed_in": "r²SCAN", "starting_structure": "a calculated one from the Open Quantum Materials Database"}, "values": {"band_gap_eV": 0.44, "gap_type": "indirect", "valence_top_at": "Γ", "conduction_bottom_at": "X", "least_direct_gap_eV": 0.91, "least_direct_gap_at": "X", "band_gap_with_spin_orbit_eV": 0.4, "least_direct_gap_with_spin_orbit_eV": 0.75}, "ground_state": {"method": "r²SCAN", "program": "dft", "energy_above_hull_meV_per_atom": 0, "band_gap_eV": 0.0, "band_gap_with_spin_orbit_eV": 0.0, "magnetic_order": "none"}, "notes_on_the_results": {"notes": ["The remaining notes are on the crystal's structure and ground state.", "The ground state's bands, in r²SCAN, touch or overlap only slightly, and that functional can close a real gap."], "on_the_method": {"known_error": "In our tests on 13 compounds of Ru, Rh or Os without moments, to which it gave under 2.3 eV, HSE06's gap was always wider than the measured one, by 0.35 eV on average."}}, "run_times": {"this_property": ["HSE06 single point (4 atoms, 6×6×6 k-mesh): 9 s on 16 vCPUs (AMD EPYC).", "HSE06 single point with band energies (4 atoms, 6×6×6 k-mesh, bands at 3 k-points): 12 s on 16 vCPUs (AMD EPYC).", "HSE06+SOC single point (4 atoms, 6×6×6 k-mesh): 34 s on 16 vCPUs (AMD EPYC).", "HSE06+SOC single point with band energies (4 atoms, 6×6×6 k-mesh, bands at 3 k-points): 92 s on 16 vCPUs (AMD EPYC).", "Together these used 39 vCPU-minutes."]}}